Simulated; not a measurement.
{"formula": "SnAsSe4", "space_group": "C2/m", "property": "optical response and colour of a metal", "method": {"name": "r²SCAN+rVV10", "program": "dft", "known_error": "In our tests on 21 metals, its reflectance near 633 nm missed the measured one by 4 percentage points in the median, but by 19 to 28 in copper, TiN and AuAl₂, and in an earlier test by 38 in VN."}, "notes": ["The spectrum is that of independent particles, without local fields or spin–orbit coupling. The free electrons' damping isn't calculated, but taken as 0.1 eV. The transitions between bands are smeared by 0.1 eV, and their lifetimes, which would smooth peaks and dips, are left out.", "A reflectance is a flat surface's at normal incidence, and the colour is that of its mirror reflection in daylight. They and ε are means over polarisations. The film is free-standing and has that mean ε, and the sunlight is AM1.5G. The sphere is far smaller than the wavelength, and a value for a range is a mean over photon energy. The dip is the lowest clear local minimum from 390 to 750 nm, and its place is only rough.", "Local fields would change ε most for light polarised perpendicular to its layers.", "The lowest plasmon is taken as the first energy at which ε₁ rises through zero with an ε₂ under 2, or under 5 if that zero is sharp. The strongest peak of energy loss can lie far higher. Over 8 eV ε₁ often grazes zero, so the plasmon can be many eV wide, and another zero could have counted. Its energy hasn't been tested against measurement."], "structure": {"cell": {"a": 13.783, "b": 3.708, "c": 6.508, "beta": 117.01}, "sites": [["Sn", "2a", 0, 0, 0], ["As", "2d", 0, 0.5, 0.5], ["Se", "4i", 0.1283, 0, 0.4645], ["Se", "4i", 0.3721, 0, 0.0494]], "relaxed_in": "r²SCAN+rVV10", "starting_structure": "a calculated one from the Alexandria database"}, "values": {"unscreened_plasma_energy_of_free_electrons_eV": 2.64, "least_unscreened_plasma_energy_over_polarisations_eV": 1.4, "polarisation_of_plasmon_and_onset": "in the direction in which the crystal conducts best", "lowest_plasmon_eV": 8.22, "interband_onset_eV": 0.31, "reflectance_percent": {"450 nm": 38, "550 nm": 34, "633 nm": 30, "650 nm": 30}, "permittivity_at_633_nm": {"ε1": 9.7, "ε2": 5.0}, "dip_in_reflectance": {"wavelength_nm": 650, "reflectance_percent": 30}, "interband_ε2": {"0.5 eV": 2.6, "0.75 eV": 6.6, "1 eV": 7.4, "1.25 eV": 6.4, "1.5 eV": 7.6, "2 eV": 4.9, "3 eV": 11, "5 eV": 9.7}, "colour_CIELAB": {"L*": 64, "a*": -1, "b*": -5, "C*": 6}, "sunlight_absorbed_by_an_opaque_piece_percent": 64, "daylight_through_a_10_nm_film_percent": 48, "width_of_hyperbolic_range_eV": 0.32, "absorption_of_a_small_sphere_in_water_um2_per_um3": {"400 to 700 nm": 6.1, "700 to 1350 nm": 5.4}, "mean_interband_ε2_from_800_to_2500_nm": 6.4}, "ground_state": {"method": "r²SCAN+rVV10", "program": "dft", "energy_above_hull_meV_per_atom": 83, "magnetic_order": "none"}, "notes_on_the_results": {"notes": ["The free electrons' plasma energy is 2.64 eV (3.6 along b, 2.5 at 15° from a and 1.4 at 42° from c). The plasmon is given for light polarised in the direction in which the crystal conducts best. That polarisation's ε₁ first rises through zero at 0.89 eV, but with an ε₂ of 8.9 that is too damped to count as a plasmon. The lowest zero that is sharp, or has little loss, is the plasmon at 8.22 eV.", "Up to 8 eV, the mean ε₂ of the transitions between bands has local peaks of 9.5 at 1.6 eV and 20 at 4.0 eV. For light polarised in the direction in which the crystal conducts best, the ε₂ of the transitions between bands first reaches 1 at 0.31 eV. A clear window, in which it stays under 1 just above the plasmon, is looked for only where the plasmon lies under 5 eV.", "At 633 nm, depending on the polarisation, the reflectance runs from 28 to 32%, a contrast of 3 points by the unrounded values.", "Between 0.5 and 5 eV, a small sphere of it in water absorbs with its most prominent peak at 1.76 eV, where its cross-section for each volume is 7.0 μm² per μm³ and ε is 6.4 + 13i for the polarisation that absorbs most. By 5 eV that cross-section has risen further, to 54. The sphere's plasmon needs ε₁ near −3.5 and a small ε₂.", "From 0.36 eV to 0.68 eV the crystal is hyperbolic: ε₁ is negative for one polarisation and positive for another, and in both larger in size than ε₂. The loss matters least at 0.42 eV, where ε is −50 + 19i along b and 9.3 + 3.6i at 38° from c. Its lower end is set by the positive ε₁, and just beyond it ε is 4.4 + 4.7i at 39° from c. Its upper end is set by the negative ε₁, and just beyond it ε is −8.6 + 8.9i along b."]}, "run_times": {"this_property": ["r²SCAN+rVV10 single point with independent-particle optics (6 atoms, 432 k-points, 89 bands, k·p interpolation between the k-points): 38 s on 4 vCPUs (AMD EPYC)."]}}